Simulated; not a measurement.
{"formula": "Sc2InO", "space_group": "Cmcm", "property": "barrier to an atom's migration", "of": {"atom": "O", "mechanism": "vacancy", "path": "the easiest"}, "method": {"name": "r²SCAN in a supercell, on paths from nudged elastic bands in the learned potential PET-MAD", "program": "The DFT code, with UPET 0.3.1 and ASE 3.30 for the paths", "known_error": ""}, "notes": ["The barrier is the least energy, above the lowest form of one isolated vacancy, at which the hops that were found join into an endless path. The energy to make the vacancy, its binding to other defects, and zero-point motion are left out.", "The supercell has 72 atoms and repeats every 10.1 Å, with the crystal's lattice held. The vacancy is neutral, since the crystal is a metal.", "The potential's own figures and the size corrections come from structures that the learned potential PET-MAD relaxed and DFT didn't. The potential was trained on r²SCAN.", "Each energy has its own size correction, for the strain between the defect and its periodic copies, which the potential finds in a cell of 288 atoms.", "The search follows a limited number of forms and hops, and can miss a lower path.", "Fixed settings of the search for hops, unless a run says otherwise: BFGS relaxes the defect's forms to 0.015 eV/Å or for 150 steps, whichever comes first. Each hop is first relaxed halfway along, in up to 5 of the roomiest ways past the atoms in between. Only hops that may bear on a barrier, and a few more, get a band, by one of those ways. Another way gets one only if its middle lies below that band's top, so a lower way can be missed. A band starts with 5 to 9 images between its ends, and has springs of 1 eV/Å² and the improved tangent. FIRE moves it to 0.3 eV/Å or for 25 steps, and then, with its top image climbing and looser limits for the others, to 0.04 eV/Å or for 80 steps. A band that passes a resting place is split there. A top image that hasn't settled is then moved on its own, by BFGS. A hop is given up if its ends relax to other places, if over 0.12 eV/Å is left on its top image, or if an atom jumps over 2.2 Å between images. In a larger cell BFGS relaxes each form and saddle to 0.01 eV/Å or for 110 steps, with a saddle kept from moving along its unstable mode, or along its band if none is found. It counts as lost there if its fastest atom's distance to one of its 4 nearest neighbours changes by over 0.3 Å. Any band still running 120 minutes into the search is stopped, and so is any relaxation at 180 minutes.", "Fixed settings of the denser bands in PET-MAD: up to 12 hops that still have no saddle, and may decide the easiest path or the barrier that was asked for, get such bands from two starts, and keep the lower. Those have 7 to 35 images between their ends, whatever number the run has set, and springs of 5 eV/Å². FIRE moves them whole for up to 250 steps, and only then do their top images climb, by BFGS. They are given up 220 minutes into the search, and in this potential the search's other two limits on time are 180 minutes longer than usual.", "Fixed settings of DFT's correction of a hop: it takes up to 10 quasi-Newton steps, which start from the potential's force constants and move no atom over 0.2 Å. They end once the next is predicted to change the energy by under 0.02 eV, or 0.06 after the last that is allowed, and that change is added. A saddle whose first forces reach 0.15 eV/Å (rms) is also tested by a step off it, if any step is left."], "values": {"barrier_eV": 2.48, "path_crosses_the_crystal": "along a", "hops_calculated_in_DFT": [{"between": "two O sites", "length_Å": 4.23, "direction": "along a", "saddle_above_the_lowest_form_eV": 2.48}, {"between": "two O sites", "length_Å": 3.16, "saddle_above_the_lowest_form_eV": 2.92}], "neighbours_of_the_moving_atom": {"at_the_limiting_saddle": "2 Sc at 1.96 Å and 1 In at 2.36 Å", "nearest_other_atom_there": "Sc at 2.43 Å", "nearest_Sc_there_had_they_not_moved": "1.66 to 2.01 Å", "nearest_Sc_when_it_is_on_its_lattice_site": "5 at 2.08 to 2.18 Å"}, "size_correction_in_the_barrier_eV": -0.13, "by_the_learned_potential_alone": {"barrier_eV": 2.42, "energies_along_the_limiting_hop_without_size_correction_eV": [0.0, 0.69, 2.03, 2.55, 2.4, 2.27, 2.55, 2.31, 1.68, 0.56, 0.0], "limiting_hop_bows_by_Å": 1.3}}, "structure": {"cell": {"a": 4.226, "b": 15.633, "c": 4.237}, "sites": [["Sc", "4c", 0, 0.0844, 0.25], ["Sc", "4c", 0, 0.7496, 0.25], ["In", "4c", 0, 0.423, 0.25], ["O", "4c", 0, 0.2177, 0.25]], "relaxed_in": "r²SCAN", "starting_structure": "a calculated one from the Alexandria database"}, "ground_state": {"method": "r²SCAN", "program": "dft", "energy_above_hull_meV_per_atom": 31, "magnetic_order": "none"}, "notes_on_the_results": {"notes": ["In the potential, and before any correction for the cell's size, the limiting hop has a resting place on the way, 0.29 eV below the saddle.", "On the potential's vacancy and saddle, r²SCAN found forces of 0.11 eV/Å (rms). Relaxing them in r²SCAN moved atoms by up to 0.16 Å. That took 1 step for the vacancy and 1 step for the saddle.", "Of 3 candidate hops, the potential has a finished band for each. With no correction for the cell's size, it has the limiting hop's top at 2.55 eV. The lowest hop that this calculation left to the potential is one of 4.24 Å along c, with its top at 3.13 eV by a path that bows 2.7 Å.", "By the potential alone, on structures that it relaxed and with its size corrections, joining hops into one network in the ac plane takes 0.24 eV more than its own easiest path.", "No barrier is given for all three directions, since O's sites don't join up in all three directions by hops of up to 6.3 Å, the longest that the search follows.", "In the supercell the potential has 2.55 eV for the saddle that limits its own easiest path, and on the same structures, with no atom moved, a second potential, PET-OMat, has 2.37 eV."]}, "run_times": {"this_property": ["The learned potential PET-MAD, relaxations and nudged elastic bands for a vacancy's hops, then single points of the smaller cell in PET-OMat (71 atoms, at least 3 paths, minima and saddles relaxed again with 287 atoms): 31 min on 16 vCPUs (Intel Xeon).", "The learned potential PET-MAD, finite-difference Hessian to precondition DFT's steps, 3 runs (71 atoms): 43 to 91 s each on 4 vCPUs, summing to 3.0 min.", "r²SCAN single point, 6 runs (71 atoms, 48 k-points): 53 s to 4.6 min each on 16 vCPUs, summing to 14 min.", "Together these used 12 vCPU-hours."]}}